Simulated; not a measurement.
{"formula": "Zr2Ni4AlSb", "space_group": "P-3m1", "property": "relaxed structure and formation energy", "method": {"name": "r²SCAN", "program": "dft", "known_error": "On alloys and other crystals with few anions or none in our tests, it missed measured formation enthalpies by 0.05 eV per atom and volumes by 1.5% on average. Its competing phases and elements may have used any of our builds. Put on one zero, their energies agreed within 0.13 meV per atom in nine of ten, but about one magnetic run in fifty ended in another state."}, "notes": ["A learned potential took the relaxation's first steps, and DFT finished it. No distortion of lower symmetry was looked for, except any that an order of spins or orbitals brings, so the crystal may be unstable against one.", "The values with spin–orbit coupling rest on a further run, with no atom moved. All the others leave it out.", "The hull is built from a list of measured and predicted phases of these elements, in the same method. Most of those were relaxed by a learned potential and then loosely by DFT, which in a few left the potential's cell as it was.", "In our tests the cohesive energies of 22 transition metals missed by 0.4 eV per atom on average, and a compound carries its elements' errors in proportion.", "The states at the Fermi level are averaged over about 0.1 eV.", "A label such as Ni1 counts that element's sites, in the structure's order.", "Our list of phases has no other structure of this formula, so none was compared."], "structure": {"cell": {"a": 4.138, "c": 8.188}, "sites": [["Zr", "2d", "1/3", "2/3", 0.2415], ["Ni", "2d", "1/3", "2/3", 0.6006], ["Ni", "2d", "1/3", "2/3", 0.9208], ["Al", "1a", 0, 0, 0], ["Sb", "1b", 0, 0, 0.5]], "relaxed_in": "r²SCAN", "before_relaxation": {"source": "a calculated one from the Open Quantum Materials Database", "space_group": "P-3m1", "cell": {"a": 4.181, "c": 8.183}, "sites": [["Zr", "2d", "1/3", "2/3", 0.2396], ["Ni", "2d", "1/3", "2/3", 0.5965], ["Ni", "2d", "1/3", "2/3", 0.9181], ["Al", "1a", 0, 0, 0], ["Sb", "1b", 0, 0, 0.5]]}}, "values": {"formation_energy_eV_per_atom": -0.616, "energy_above_hull_meV_per_atom": 25, "cohesive_energy_eV_per_atom": 5.13, "band_gap_eV": 0.0, "states_at_fermi_level_per_eV_per_atom": 0.55, "unenhanced_sommerfeld_coefficient_mJ_per_K2_per_mol_of_atoms": 1.3, "density_g_per_cm3": 7.74, "volume_Å3_per_atom": 15.18, "magnetic_order": "none", "formation_energy_with_spin_orbit_eV_per_atom": -0.616, "band_gap_with_spin_orbit_eV": 0.0, "states_at_fermi_level_with_spin_orbit_per_eV_per_atom": 0.55, "dimensions_of_bonding": 3, "is_polar": false, "nearest_neighbours_Å": {"Ni–Al": 2.48, "Ni–Sb": 2.53, "Zr–Ni": 2.63}, "neighbours": {"Zr": "8 Ni at 2.63 to 2.94 Å, 3 Al at 3.10 Å and 3 Sb at 3.19 Å", "Ni1": "3 Sb at 2.53 Å, 4 Ni (1 at 2.62 and 3 at 2.90 Å) and 4 Zr (3 at 2.72 and 1 at 2.94 Å)", "Ni2": "3 Al at 2.48 Å, 4 Ni (1 at 2.62 and 3 at 2.72 Å) and 4 Zr (1 at 2.63 and 3 at 2.73 Å)", "Al": "6 Ni at 2.48 Å and 6 Zr at 3.10 Å", "Sb": "6 Ni at 2.53 Å and 6 Zr at 3.19 Å"}, "lowest_mixture_of_other_formulas": [{"formula": "Zr6Ni16Al7", "space_group": "Fm-3m", "share_of_atoms": 0.42, "formation_energy_eV_per_atom": -0.616, "structure_is_from": "Alexandria"}, {"formula": "Zr3Ni4Sb4", "space_group": "I-42m", "share_of_atoms": 0.279, "formation_energy_eV_per_atom": -0.731, "structure_is_from": "OQMD"}, {"formula": "ZrNi3", "space_group": "P6_3/mmc", "share_of_atoms": 0.159, "formation_energy_eV_per_atom": -0.441, "structure_is_from": "the Materials Project"}, {"formula": "Zr2Ni2AlSb", "space_group": "R3m", "share_of_atoms": 0.141, "formation_energy_eV_per_atom": -0.764, "structure_is_from": "our own calculations"}], "energy_above_that_mixture_meV_per_atom": 25}, "notes_on_the_results": {"notes": ["The formation energy is relative to ω-Zr (lower in r²SCAN than its usual form), ferromagnetic fcc Ni, fcc Al and rhombohedral Sb.", "No lower state came from starting with parallel or opposed spins."]}, "run_times": {"relaxation_and_ground_state": ["The learned potential PET-OMat, first guess at the structure, which DFT may not use (8 atoms): 8 s on 4 vCPUs (AMD EPYC).", "r²SCAN single point, 10 runs (8 atoms): from 8 s (375 k-points, light settings) to 20 s (375 k-points, spin-polarised, light settings) on 4 vCPUs (AMD EPYC), summing to 2.2 min.", "r²SCAN single point, 4 runs (16 atoms, spin-polarised, light settings): from 11 s (225 k-points) to 27 s (288 k-points) on 16 vCPUs (AMD EPYC), summing to 71 s.", "r²SCAN relaxation (8 atoms, 405 k-points, 5 steps): 9 s on 16 vCPUs (AMD EPYC).", "r²SCAN single point with band energies (8 atoms, 450 k-points, bands at 212 k-points): 9 s on 16 vCPUs (AMD EPYC).", "r²SCAN single point with density of states (8 atoms, 196 k-points, 1,568-point k-mesh for the density of states): 23 s on 4 vCPUs (AMD EPYC).", "r²SCAN+SOC single point with density of states (8 atoms, 196 k-points, 1,568-point k-mesh for the density of states): 20 s on 16 vCPUs (AMD EPYC).", "Together these used 40 vCPU-minutes."]}}